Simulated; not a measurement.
{"formula": "TaFeIr2", "space_group": "P4/mmm", "property": "Mössbauer parameters", "of": {"nucleus": "193Ir"}, "method": {"name": "r²SCAN", "program": "dft", "known_error": "These runs use the DFT code's usual PAW data, as the ground state did."}, "notes": ["The hyperfine field rests on the calculated magnetic order, leaves out its orbital and dipolar parts, which can be as large, and isn't given as a value. It has hardly been tested at this nucleus, and may be several times off.", "Spin–orbit coupling is left out, which can move the gradients at and beside Ta and Ir. In our tests it moved some heavy elements' by next to nothing, and Bi's in Bi₂Se₃ by over half.", "The gradients are those of the magnetic state, whose order, uneven filling of the orbitals or slight distortion can give a site a gradient or an asymmetry that the structure's symmetry forbids.", "The remaining notes are on the crystal's structure and ground state.", "r²SCAN puts the magnetic metals Cr, Fe and Co too low in energy beside many of their compounds, so one that has been made can seem unstable, most of all where that element is among its competing phases.", "r²SCAN can give a metal moments that are too large, or that the real one lacks, and can choose the wrong order."], "structure": {"cell": {"a": 3.955, "c": 3.686}, "sites": [["Ta", "1a", 0, 0, 0], ["Fe", "1c", 0.5, 0.5, 0], ["Ir", "2e", 0, 0.5, 0.5]], "relaxed_in": "r²SCAN", "starting_structure": "a calculated one from the Alexandria database"}, "values": {"sites": {"Ir": {"isomer_shift_mm_per_s": 0.85, "quadrupole_splitting_mm_per_s": 2.2, "Vzz_1e21_V_per_m2": 14.1, "asymmetry": 0.29, "Vzz_axis": "along c", "contact_hyperfine_field_T": null}}}, "ground_state": {"method": "r²SCAN", "program": "dft", "energy_above_hull_meV_per_atom": 18, "magnetic_order": "antiferromagnetic"}, "notes_on_the_results": {"notes": ["The parameters are for atoms at rest. Velocities are for the γ ray of 73 keV. The splitting has the sign of eQVzz, for the ground level's tabulated quadrupole moment Q of +751 mb (Stone, IAEA, INDC(NDS)-0833, 2021).", "At Ir the calculation gives a contact hyperfine field of zero.", "By Löwdin's projections in the DFT code, Ir's d orbitals hold 8.00 electrons, and dxy + dx²−y² − (dxz + dyz)/2 − dz² is −0.01, with z along the axis of Vzz. These counts move charge from anions to cations, so they compare only between sites with like neighbours, and to about 0.03 electron. A positive imbalance makes Vzz more positive, but uneven p orbitals, which aren't counted, often outweigh it.", "The isomer shift is against Ir metal, from the density at the nucleus by a straight line that is fitted to the measured shifts of 7 sites. So few sites make the known error itself unsure, and five of them are complex ions, which we calculated in salts of our own choice."]}, "run_times": {"this_property": ["r²SCAN single point with electric field gradients (8 atoms, 3,388 k-points, spin-polarised): 35 s on 16 vCPUs (Intel Xeon).", "r²SCAN single point with electric field gradients on a coarser k-mesh as a check (8 atoms, 1,536 k-points, spin-polarised): 2.0 min on 4 vCPUs (Intel Xeon).", "r²SCAN single point (8 atoms, 784 k-points, spin-polarised): 78 s on 4 vCPUs (AMD EPYC).", "Together these used 23 vCPU-minutes."]}}